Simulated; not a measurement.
{"formula": "Ni2ZrSb", "space_group": "P6_3/mmc", "property": "relaxed structure and formation energy", "method": {"name": "r²SCAN", "program": "dft", "known_error": "On compounds other than oxides and halides in our tests, it missed measured formation enthalpies by 0.06 eV per atom and volumes by 1.6% on average. Its competing phases and elements may have used one too. Put on one zero, their energies agreed within 0.13 meV per atom in nine of ten, but about one magnetic run in fifty ended in another state."}, "notes": ["A learned potential took the relaxation's first steps, and DFT finished it. No distortion of lower symmetry was looked for, except any that an order of spins or orbitals brings, so the crystal may be unstable against one.", "The values with spin–orbit coupling rest on a further run, with no atom moved. All the others leave it out.", "The hull is built from a list of measured and predicted phases of these elements, in the same method. Most of those were relaxed by a learned potential and then loosely by DFT, which in a few left the potential's cell as it was.", "In our tests the cohesive energies of 22 transition metals missed by 0.4 eV per atom on average, and a compound carries its elements' errors in proportion.", "The states at the Fermi level are averaged over about 0.1 eV.", "The relaxed crystal is itself among the listed phases, one from the Materials Project."], "structure": {"cell": {"a": 4.195, "c": 8.294}, "sites": [["Ni", "4f", "1/3", "2/3", 0.596], ["Zr", "2c", "1/3", "2/3", 0.25], ["Sb", "2a", 0, 0, 0]], "relaxed_in": "r²SCAN", "before_relaxation": {"source": "a calculated one from the Open Quantum Materials Database", "space_group": "P6_3/mmc", "cell": {"a": 4.226, "c": 8.323}, "sites": [["Ni", "4f", "1/3", "2/3", 0.5956], ["Zr", "2c", "1/3", "2/3", 0.25], ["Sb", "2a", 0, 0, 0]]}}, "values": {"formation_energy_eV_per_atom": -0.586, "energy_above_hull_meV_per_atom": 30, "cohesive_energy_eV_per_atom": 4.97, "band_gap_eV": 0.0, "states_at_fermi_level_per_eV_per_atom": 0.71, "unenhanced_sommerfeld_coefficient_mJ_per_K2_per_mol_of_atoms": 1.67, "density_g_per_cm3": 8.68, "volume_Å3_per_atom": 15.8, "magnetic_order": "none", "formation_energy_with_spin_orbit_eV_per_atom": -0.584, "band_gap_with_spin_orbit_eV": 0.0, "states_at_fermi_level_with_spin_orbit_per_eV_per_atom": 0.7, "dimensions_of_bonding": 3, "is_polar": false, "nearest_neighbours_Å": {"Ni–Sb": 2.55, "Ni–Zr": 2.74}, "neighbours": {"Ni": "3 Sb at 2.55 Å, 4 Ni (1 at 2.55 and 3 at 2.90 Å) and 4 Zr (3 at 2.74 and 1 at 2.87 Å)", "Zr": "8 Ni (6 at 2.74 and 2 at 2.87 Å) and 6 Sb at 3.19 Å", "Sb": "6 Ni at 2.55 Å and 6 Zr at 3.19 Å"}, "lowest_mixture_of_other_formulas": [{"formula": "Zr3Ni4Sb4", "space_group": "I-42m", "share_of_atoms": 0.688, "formation_energy_eV_per_atom": -0.731, "structure_is_from": "OQMD"}, {"formula": "Zr2Ni7", "space_group": "C2/m", "share_of_atoms": 0.188, "formation_energy_eV_per_atom": -0.402, "structure_is_from": "the Materials Project"}, {"formula": "ZrNi5", "space_group": "F-43m", "share_of_atoms": 0.125, "formation_energy_eV_per_atom": -0.302, "structure_is_from": "the Materials Project"}], "energy_above_that_mixture_meV_per_atom": 30}, "notes_on_the_results": {"notes": ["The formation energy is relative to ferromagnetic fcc Ni, ω-Zr (lower in r²SCAN than its usual form) and rhombohedral Sb.", "Learned potentials relaxed some other structures of this formula and put them higher, and DFT didn't calculate them. The nearest is in space group Fm-3m, and is estimated to lie about 160 meV per atom higher.", "No lower state came from starting with parallel or opposed spins."]}, "run_times": {"relaxation_and_ground_state": ["r²SCAN single point, 10 runs (8 atoms): from 6 s (405 k-points, light settings) to 18 s (405 k-points, spin-polarised, light settings) on 4 vCPUs (AMD EPYC), summing to 2.3 min.", "r²SCAN single point, 2 runs (16 atoms, 250 k-points, spin-polarised, light settings): 14 to 17 s each on 16 vCPUs (AMD EPYC).", "r²SCAN relaxation (8 atoms, 405 k-points, 5 steps): 20 s on 4 vCPUs (AMD EPYC).", "r²SCAN single point with band energies (8 atoms, 500 k-points, bands at 158 k-points): 18 s on 4 vCPUs (AMD EPYC).", "r²SCAN single point with density of states (8 atoms, 196 k-points, 1,568-point k-mesh for the density of states): 20 s on 4 vCPUs (AMD EPYC).", "r²SCAN+SOC single point with density of states (8 atoms, 196 k-points, 1,568-point k-mesh for the density of states): 13 s on 16 vCPUs (AMD EPYC).", "Together these used 25 vCPU-minutes."]}}